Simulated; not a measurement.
{"formula": "Li2NiSn3O8", "space_group": "R-3m", "property": "Mössbauer parameters", "of": {"nucleus": "119Sn"}, "method": {"name": "r²SCAN", "program": "dft", "known_error": "In our tests its isomer shifts missed 27 measured ones by 0.12 mm/s on average, and its splittings were typically a quarter off, and too large for tin(II)."}, "notes": ["The parameters are for atoms at rest. Velocities are for the γ ray of 23.87 keV. They are calculated without the U, on the structure and in the magnetic order that r²SCAN+U gave. The splitting has the sign of eQVzz, for the excited level's tabulated quadrupole moment Q of −132 mb (Stone, IAEA, INDC(NDS)-0833, 2021).", "The hyperfine field rests on the calculated magnetic order, leaves out its orbital and dipolar parts, and isn't given as a value. At Sb in Pd₂MnSb it was 15% too large (Phys. Rev. C 13, OSTI 7362589).", "The isomer shift is against CaSnO₃ or SnO₂, from the density at the nucleus by a straight line that is fitted to the measured shifts of 27 sites. How well it ranks similar crystals hasn't been tested.", "Spin–orbit coupling is left out, which can move the gradients at and beside Sn. In our tests it moved some heavy elements' by next to nothing, and Bi's in Bi₂Se₃ by over half.", "The gradients are those of the magnetic state, whose order, uneven filling of the orbitals or slight distortion can give a site a gradient or an asymmetry that the structure's symmetry forbids.", "The remaining notes are on the crystal's structure and ground state.", "In our tests on oxides of divalent Mn or Ni, the gap in r²SCAN with a U was mostly too narrow, by up to 1.8 eV.", "r²SCAN+U can choose the wrong magnetic order, or give one to a crystal that really has none."], "structure": {"cell": {"a": 6.242, "c": 14.725}, "sites": [["Li", "6c", 0, 0, 0.3807], ["Ni", "3a", 0, 0, 0], ["Sn", "9d", 0.5, 0, 0.5], ["O", "6c", 0, 0, 0.2428], ["O", "18h", 0.1512, 0.8488, 0.0895]], "relaxed_in": "r²SCAN+U (U = 2.4 eV on Ni)", "starting_structure": "a calculated one, made by putting other elements into a structure from the Materials Project or the Crystallography Open Database and relaxing it with the learned potential PET-OMat"}, "values": {"sites": {"Sn": {"isomer_shift_mm_per_s": 0.3, "quadrupole_splitting_mm_per_s": -0.92, "Vzz_1e21_V_per_m2": 10.8, "asymmetry": 0.45, "Vzz_axis": "at 78° to its shortest bond (to O)", "contact_hyperfine_field_T": null}}}, "ground_state": {"method": "r²SCAN+U", "program": "dft", "energy_above_hull_meV_per_atom": 9, "magnetic_order": "antiferromagnetic"}, "notes_on_the_results": {"notes": ["At Sn the calculation gives a contact hyperfine field of zero.", "By Löwdin's projections, Sn's valence shell holds 0.85 s and 1.49 p electrons, of which the p orbital along the axis of Vzz holds 0.48 electrons, and the two across it 0.51 each on average. These counts move charge from anions to cations, so they compare only between sites with like neighbours, and to about 0.03 electron. In our tests an imbalance of under 0.2 electron followed the gradient poorly. In a few test crystals an s electron was worth about +3.6 mm/s of shift, and a p electron −0.4."]}, "run_times": {"this_property": ["r²SCAN single point (28 atoms, 32 k-points, spin-polarised): 20 s on 4 vCPUs (Intel Xeon).", "r²SCAN single point (28 atoms, 108 k-points, spin-polarised): 16 s on 16 vCPUs (Intel Xeon).", "r²SCAN single point with electric field gradients (28 atoms, 108 k-points, spin-polarised): 12 s on 16 vCPUs (Intel Xeon).", "r²SCAN single point (28 atoms, 108 k-points, spin-polarised): 8 s on 16 vCPUs (AMD EPYC).", "Together these used 11 vCPU-minutes."]}}